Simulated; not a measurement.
{"formula": "MnTi2S6", "space_group": "C2/m", "property": "relaxed structure and formation energy", "method": {"name": "r²SCAN+rVV10", "program": "our DFT code", "known_error": "On layered crystals in our tests, it missed measured formation enthalpies by 0.08 eV per atom and volumes by 1.9% on average. Its competing phases and elements may have used any of our builds. Put on one zero, their energies agreed within 0.13 meV per atom in nine of ten, but about one magnetic run in fifty ended in another state."}, "notes": ["A learned potential took the relaxation's first steps, and DFT finished it. No distortion of lower symmetry was looked for, except any that an order of spins or orbitals brings, so the crystal may be unstable against one.", "The hull is built from a list of measured and predicted phases of these elements, in the same method. Most of those were relaxed by a learned potential and then loosely by DFT, which in a few left the potential's cell as it was.", "In our tests the cohesive energies of 22 transition metals missed by 0.4 eV per atom on average, and a compound carries its elements' errors in proportion.", "A label such as S1 counts that element's sites, in the structure's order.", "Our list of phases has no other structure of this formula, so none was compared.", "Its gap is called direct or indirect in the zone of the magnetic cell, which is twice as large as the crystal's primitive cell and folds its bands.", "r²SCAN+rVV10 can choose the wrong magnetic order, or give one to a crystal that really has none."], "caution": "Some of these results are doubtful; see the notes after them.", "structure": {"cell": {"a": 15.184, "b": 3.392, "c": 7.105, "beta": 107.03}, "sites": [["Mn", "2a", 0, 0, 0], ["Ti", "4i", 0.3335, 0, 0.6687], ["S", "4i", 0.1615, 0, 0.0872], ["S", "4i", 0.1671, 0, 0.5748], ["S", "4i", 0.4999, 0, 0.771]], "relaxed_in": "r²SCAN+rVV10", "before_relaxation": {"source": "a calculated one from the Alexandria database", "space_group": "C2/m", "cell": {"a": 16.354, "b": 3.382, "c": 7.636, "beta": 113.49}, "sites": [["Mn", "2a", 0, 0, 0], ["Ti", "4i", 0.3348, 0, 0.6696], ["S", "4i", 0.1554, 0, 0.0959], ["S", "4i", 0.1733, 0, 0.5649], ["S", "4i", 0.4951, 0, 0.7819]]}}, "values": {"formation_energy_eV_per_atom": -1.254, "energy_above_hull_meV_per_atom": 23, "cohesive_energy_eV_per_atom": 4.78, "band_gap_eV": 0.15, "gap_is_direct": false, "least_direct_gap_eV": 0.2, "density_g_per_cm3": 3.26, "volume_Å3_per_atom": 19.44, "magnetic_order": "antiferromagnetic", "kind_of_order_is_decided_in_this_method": true, "net_moment_μB_per_formula_unit": 0.0, "dimensions_of_bonding": 2, "is_polar": false, "nearest_neighbours_Å": {"Mn–S": 2.35, "Ti–S": 2.41}, "neighbours": {"Mn": "6 S at 2.35 Å [MnS₆ octahedron]", "Ti": "6 S (2 at 2.41 and 4 at 2.42 Å) [TiS₆ octahedron]", "S1": "1 Mn at 2.35 Å and 2 Ti at 2.41 Å", "S2": "3 Ti at 2.42 Å", "S3": "2 Mn at 2.35 Å and 1 Ti at 2.42 Å"}, "shortest_distances_of_other_pairs_Å": {"Mn–Ti": 3.37, "Ti–Ti": 3.39, "Mn–Mn": 3.39}, "lowest_mixture_of_other_formulas": [{"formula": "TiS2", "space_group": "P-3m1", "share_of_atoms": 0.667, "formation_energy_eV_per_atom": -1.515, "structure_is_from": "the Materials Project"}, {"formula": "MnS2", "space_group": "P-3m1", "share_of_atoms": 0.333, "formation_energy_eV_per_atom": -0.8, "structure_is_by_analogy": true}], "energy_above_that_mixture_meV_per_atom": 23}, "repeats": [{"of": "relaxation and ground state", "report": ["VASP relaxed MnTi₂S₆ again in r²SCAN+rVV10, from our DFT code's structure but with its own starting spins, with VASP's own PAW files and energies of the elements. Our DFT code's values are in brackets.", "It has space group C2/m, with a = 15.172 Å (15.184 Å), b = 3.393 Å (3.392 Å), c = 7.103 Å (7.105 Å), β = 106.97° (107.03°), and no atom shifted by more than 0.003 Å within the cell.", "Formation energy: −1.261 eV per atom (−1.254).", "Volume: 19.43 Å³ per atom (19.44).", "Gap: 0.08 eV (0.15).", "Net moment: 3.00 μB per formula unit (0.00).", "Largest site moment: 2.96 μB (2.94).", "Magnetism: undecided, since the lowest states are too close to rank with confidence. One has opposed spins and no net moment, and the results here are for another, which is ferromagnetic, with a net moment of 3.00 μB per formula unit (μ₀M = 0.200 T). The moments within atomic spheres, whose radii are about 0.4 of each atom's shortest bond and so grow with it, are Mn 2.96, S3 −0.06 μB.", "No state is clearly lower than this one, of those found from 12 collinear starts. On the structure relaxed from parallel spins, rougher runs with fewer k-points give the states these energies in meV per Mn, by the share of Mn–Mn pairs that are opposed: none at 3.39 Å, all at 7.10 Å and half at 7.77 Å, −1.3; none at 3.39 Å, all at 7.10 Å and none at 7.77 Å, −1.3; none at 3.39 Å, none at 7.10 Å and all at 7.77 Å, −1.2; none at 3.39 Å, half at 7.10 Å and all at 7.77 Å, −1.2; parallel, 0; all at 3.39 Å, half at 7.10 Å and half at 7.77 Å, +25. With each relaxed and with the full k-points, the best other state lies 1.4 meV per Mn lower. That is within these runs' error, and here parallel spins are shown. The list leaves out further states, from −0.8 up."], "run_times": {"this_calculation": ["The learned potential PET-OMat, finite-difference Hessian to precondition DFT's relaxation, 4 runs: from 11 s (9 atoms) to 20 s (36 atoms) on 4 vCPUs (AMD EPYC), summing to 61 s."]}}], "notes_on_the_results": {"notes": ["Through its 6 S, Mn shares edges with 2 Mn and 4 Ti. Through its 6 S, Ti shares edges with 2 Mn and 4 Ti.", "The strongest bonds, judged by their lengths, form layers, and the shortest contact between those is S–S at 3.65 Å.", "The formation energy is relative to antiferromagnetic δ-Mn (lower in r²SCAN+rVV10 than its usual form), ω-Ti (lower in r²SCAN+rVV10 than its usual form) and orthorhombic S₈.", "Calculated moments can open a gap as narrow as this crystal's in one that is really a metal, as r²SCAN's do in TaSe₂, though a real gap may also be wider."]}, "run_times": {"relaxation_and_ground_state": ["The learned potential PET-OMat, first guess at the structure, which DFT may not use (9 atoms): 14 s on 4 vCPUs (AMD EPYC).", "Our DFT code, r²SCAN+rVV10 single point (9 atoms, 60 k-points, spin-polarised): 12 s on 4 vCPUs (AMD EPYC).", "Our DFT code, r²SCAN+rVV10 single point, 22 runs: from 6 s (9 atoms, 288 k-points, light settings) to 53 s (36 atoms, 96 k-points, spin-polarised, light settings) on 16 vCPUs (AMD EPYC), summing to 7.0 min.", "Our DFT code, r²SCAN+rVV10 relaxation, 5 runs (spin-polarised): from 11 s (9 atoms, 108 k-points, 5 steps) to 42 s (18 atoms, 320 k-points, 5 steps) on 16 vCPUs (AMD EPYC), summing to 2.1 min.", "Our DFT code, r²SCAN+rVV10 single point with band energies, 2 runs (18 atoms, 320 k-points, spin-polarised): 22 s (bands at 32 k-points) and 48 s (bands at 111 k-points) on 16 vCPUs (AMD EPYC).", "Together these used 2.8 vCPU-hours."]}}